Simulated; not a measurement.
{"formula": "AlTi4N3", "space_group": "P6_3/mmc", "property": "a calculation that gave no result", "of": "the optical frequencies, with the atoms that move in each", "method": {"name": "lattice dynamics at Γ, starting from the crystal as relaxed in HSE06", "program": "our DFT code", "in_general": "The harmonic frequencies at the zone centre of the primitive cell are calculated in the ground state's own method and magnetic order, for a metal or an insulator. They leave out the longitudinal shift, anharmonicity and the rest of the zone, so they can't show that a crystal is stable. Against 15 or more crystals' measurements, r²SCAN's and HSE06's highest frequency was typically 2 or 3% off, more if soft. Our DFT code gives the force constants, or VASP the forces on displaced atoms, from which our own scripts take them. The scripts impose the crystal's symmetry and the acoustic sum rule, and find the modes."}, "notes": ["Its times may leave out other runs that it had begun."], "structure": {"cell": {"a": 2.964, "c": 23.28}, "sites": [["Al", "2c", "1/3", "2/3", 0.25], ["Ti", "4e", 0, 0, 0.1542], ["Ti", "4f", "1/3", "2/3", 0.0539], ["N", "2a", 0, 0, 0], ["N", "4f", "1/3", "2/3", 0.6051]], "relaxed_in": "HSE06", "starting_structure": "a measured one from the Crystallography Open Database"}, "notes_on_the_results": {"notes": ["It was stopped before it finished."]}, "run_times": {"this_calculation": ["Our DFT code, HSE06 finite-difference Γ-point phonons with their ground state, unfinished (16 atoms, 867 k-points): 10 h on 32 vCPUs (Intel Xeon)."]}}